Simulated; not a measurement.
{"formula": "TiPd3Au", "space_group": "P-1", "property": "plasma frequency and Fermi velocity", "method": {"name": "r²SCAN", "program": "The DFT code and BoltzTraP2 26.3.1", "known_error": "In our tests on 28 metals, its plasma frequencies missed the measured ones by 13% in the median and were mostly too high, most of all in the magnets Fe and FeSn, at 1.7 and 2.6 times the measured."}, "notes": ["BoltzTraP2 interpolated the bands from 5294 irreducible k-points. The sums over the Fermi surface are at 300 K, without spin–orbit coupling. The plasma frequency is Drude's, unscreened. All electrons are taken to have one mean free path λ, which isn't calculated. Correlations that make electrons heavier are left out."], "values": {"plasma_frequency_eV": 2.92, "rms_fermi_velocity_1e5_m_per_s": 3.37, "resistivity_times_mean_free_path_1e-16_ohm_m2": 21.5, "lowest_plasma_frequency_eV": 2.49, "highest_plasma_frequency_eV": 3.54, "resistivity_times_mean_free_path_along_best_axis_1e-16_ohm_m2": 16.4, "resistivity_times_mean_free_path_along_worst_axis_1e-16_ohm_m2": 27.4}, "structure": {"cell": {"a": 4.862, "b": 5.554, "c": 6.249, "alpha": 77.87, "beta": 74.12, "gamma": 73.65}, "sites": [["Ti", "2i", 0.228, 0.2709, 0.6057], ["Pd", "1a", 0, 0, 0], ["Pd", "1c", 0, 0.5, 0], ["Pd", "2i", 0.1878, 0.7848, 0.6022], ["Pd", "2i", 0.41, 0.0893, 0.2162], ["Au", "2i", 0.3866, 0.5947, 0.2064]], "relaxed_in": "r²SCAN", "starting_structure": "a calculated one from the Alexandria database"}, "ground_state": {"method": "r²SCAN", "program": "dft", "energy_above_hull_meV_per_atom": 62, "magnetic_order": "none"}, "notes_on_the_results": {"notes": ["The plasma frequency is 3.54 eV at 16° from b, 2.62 at 18° from [1−11] and 2.49 at 20° from [10−1], with a root mean square of 2.92. On their own k-mesh, these sums have 0.44 states per eV and atom at the Fermi level.", "The resistivity times λ is 16.4 × 10⁻¹⁶ Ω m² at 17° from [110], 23.9 at 12° from [1−11] and 27.4 at 20° from [1−1−1], with a harmonic mean of 21.5."]}, "run_times": {"this_property": ["r²SCAN single point with band energies, 12 runs (10 atoms, 288 k-points): from 13 s (bands at 320 k-points) to 32 s (bands at 931 k-points) on 16 vCPUs, summing to 4.0 min.", "BoltzTraP2, band interpolation and Boltzmann transport, 3 runs (10 atoms, 6 bands): from 4 s (282 irreducible k-points) to 16 s (1,863 irreducible k-points) on 4 vCPUs (AMD EPYC), summing to 25 s.", "BoltzTraP2, band interpolation and Boltzmann transport (10 atoms, 6 bands, 5,294 irreducible k-points): 58 s on 32 vCPUs (Intel Xeon).", "Together these used 96 vCPU-minutes."]}}